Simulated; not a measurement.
{"formula": "Hf2TiNi2Pd2As4", "space_group": "Pm", "property": "electric field gradients and quadrupole couplings", "method": {"name": "r²SCAN", "program": "our DFT code", "known_error": "In our tests on 74 crystals, 83 quadrupole couplings of various elements lay typically 10% from the measured ones, and within 25% four times in five, though small ones can be far off."}, "notes": ["The gradients are for atoms at rest. Vzz is the tensor's principal value of largest size. A coupling is the size of eQVzz/h, for the isotope's tabulated quadrupole moment Q (Stone, IAEA, INDC(NDS)-0833, 2021). A site's number counts its element's sites in the structure's order.", "Spin–orbit coupling is left out, which can move the gradients at and beside Hf. In our tests it moved some heavy elements' by next to nothing, and Bi's in Bi₂Se₃ by over half."], "caution": "Some of these results are doubtful; see the notes after them.", "structure": {"cell": {"a": 6.4, "b": 3.809, "c": 7.356, "beta": 89.9}, "sites": [["Hf", "1a", 0, 0, 0], ["Hf", "1b", 0.0719, 0.5, 0.6226], ["Ti", "1a", 0.507, 0, 0.1419], ["Ni", "1a", 0.3957, 0, 0.7598], ["Ni", "1a", 0.9113, 0, 0.3709], ["Pd", "1b", 0.1733, 0.5, 0.2522], ["Pd", "1b", 0.6902, 0.5, 0.8816], ["As", "1a", 0.3216, 0, 0.4477], ["As", "1a", 0.774, 0, 0.6698], ["As", "1b", 0.2996, 0.5, 0.9324], ["As", "1b", 0.7657, 0.5, 0.2252]], "relaxed_in": "r²SCAN", "starting_structure": "a calculated one from the Open Quantum Materials Database"}, "values": {"sites": {"Hf1": {"Vzz_1e21_V_per_m2": -9.2, "asymmetry": 0.3, "isotope": "177Hf", "quadrupole_coupling_size_MHz": 750, "highest_NQR_line_MHz": 159}, "Hf2": {"Vzz_1e21_V_per_m2": -13.6, "asymmetry": 0.87, "isotope": "177Hf", "quadrupole_coupling_size_MHz": 1108, "highest_NQR_line_MHz": 218}, "Ti": {"Vzz_1e21_V_per_m2": -2.29, "asymmetry": 0.48, "isotope": "49Ti", "quadrupole_coupling_size_MHz": 13.7, "highest_NQR_line_MHz": 2.86}, "Ni1": {"Vzz_1e21_V_per_m2": 1.21, "asymmetry": 0.21, "isotope": "61Ni", "quadrupole_coupling_size_MHz": 4.74, "highest_NQR_line_MHz": 2.39}, "Ni2": {"Vzz_1e21_V_per_m2": -1.55, "asymmetry": 0.58, "isotope": "61Ni", "quadrupole_coupling_size_MHz": 6.05, "highest_NQR_line_MHz": 3.19}, "Pd1": {"Vzz_1e21_V_per_m2": null}, "Pd2": {"Vzz_1e21_V_per_m2": null}, "As1": {"Vzz_1e21_V_per_m2": 14.8, "asymmetry": 0.76, "Vzz_axis": "at 46° to its shortest bond (to Ni)", "isotope": "75As", "quadrupole_coupling_size_MHz": 111, "highest_NQR_line_MHz": 60.6}, "As2": {"Vzz_1e21_V_per_m2": -1.43, "asymmetry": 0.64, "Vzz_axis": "along b", "isotope": "75As", "quadrupole_coupling_size_MHz": 10.7, "highest_NQR_line_MHz": 5.72}, "As3": {"Vzz_1e21_V_per_m2": 3.54, "asymmetry": 0.07, "Vzz_axis": "at 54° to its shortest bond (to Ni)", "isotope": "75As", "quadrupole_coupling_size_MHz": 26.6, "highest_NQR_line_MHz": 13.3}, "As4": {"Vzz_1e21_V_per_m2": 10.6, "asymmetry": 0.6, "Vzz_axis": "towards a neighbouring Pd", "isotope": "75As", "quadrupole_coupling_size_MHz": 80.0, "highest_NQR_line_MHz": 42.3}}}, "ground_state": {"method": "r²SCAN", "program": "our DFT code", "energy_above_hull_meV_per_atom": 28, "magnetic_order": "none"}, "notes_on_the_results": {"notes": ["In 10²¹ V/m², Vzz comes out as +2.56 (asymmetry 0.11) at Pd1 and −2.25 (asymmetry 0.83) at Pd2. That isn't given as a value, since it's what is left of large parts that cancel, on which our codes have disagreed.", "By Löwdin's projections, As1's p orbital along the axis of Vzz holds 1.17 electrons, and the two across it 1.32 each on average; As3's p orbital along the axis of Vzz holds 1.30 electrons, and the two across it 1.32 each on average; As4's p orbital along the axis of Vzz holds 1.21 electrons, and the two across it 1.32 each on average. These counts move charge from anions to cations, so they compare only between sites with like neighbours, and to about 0.03 electron. In our tests an imbalance of under 0.2 electron followed the gradient poorly.", "The gradient at Ni1 and Ni2 is less sure than the known error says. In our repeats of gradients over 0.3 × 10²¹ V/m² that passed our other checks, our DFT code's and VASP's sizes differed by over a quarter at 17 of 48 sites of Ni and 12 of 44 of Ir, against 4% of all others.", "At Hf1, Hf2, Ti, Ni1 and Ni2, a coarser mesh of k-points may change the gradient by up to a quarter, or by 0.04 × 10²¹ V/m² where it is small.", "Where the asymmetry is near 1, Vzz's sign and axis say little.", "The remaining notes are on the crystal's structure and ground state.", "The ground state's bands, in r²SCAN, touch or overlap only slightly, and that functional can close a real gap."]}, "run_times": {"this_property": ["Our DFT code, r²SCAN single point with electric field gradients, 2 runs (11 atoms): 59 s (480 k-points) and 72 s (1,008 k-points) on 16 vCPUs (Intel Xeon).", "Our DFT code, r²SCAN single point (11 atoms, 480 k-points): 29 s on 16 vCPUs (AMD EPYC).", "Together these used 43 vCPU-minutes."]}}